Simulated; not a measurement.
{"formula": "K3LiSiO4", "space_group": "P2_1/c", "property": "refractive index and optical absorption", "method": {"name": "r²SCAN by independent particles, moved to HSE06's gap, without excitons, local fields, phonons or spin–orbit coupling", "program": "dft", "known_error": "In our tests on 54 crystals with direct gaps over 1.2 eV, it missed the refractive index measured below the gap by 3% on average, while Abbe numbers were about a quarter too high, and absorption near the edge was often only half the measured."}, "notes": ["The remaining notes are on the crystal's structure and ground state.", "The gap in r²SCAN is typically 20 to 30% too narrow, by our tests."], "structure": {"cell": {"a": 11.273, "b": 9.67, "c": 11.771, "beta": 121.46}, "sites": [["K", "4e", 0.1433, 0.0807, 0.1088], ["K", "4e", 0.1617, 0.0905, 0.591], ["K", "4e", 0.1879, 0.7417, 0.5298], ["K", "4e", 0.3106, 0.7319, 0.8407], ["K", "4e", 0.3471, 0.0873, 0.458], ["K", "4e", 0.3544, 0.0825, 0.9399], ["Li", "4e", 0.0139, 0.1346, 0.2834], ["Li", "4e", 0.4829, 0.1217, 0.7638], ["Si", "4e", 0.0242, 0.1123, 0.7833], ["Si", "4e", 0.4806, 0.1253, 0.2662], ["O", "4e", 0.0439, 0.7038, 0.6465], ["O", "4e", 0.0954, 0.5451, 0.8614], ["O", "4e", 0.1103, 0.5228, 0.3738], ["O", "4e", 0.1232, 0.2219, 0.7632], ["O", "4e", 0.3783, 0.2282, 0.1416], ["O", "4e", 0.3966, 0.5578, 0.2542], ["O", "4e", 0.3993, 0.5105, 0.7768], ["O", "4e", 0.4563, 0.7249, 0.101]], "relaxed_in": "r²SCAN", "starting_structure": "a measured one from the Crystallography Open Database"}, "values": {"refractive_index_at_long_wavelengths": 1.58, "electronic_permittivity": 2.48, "refractive_index_at_589_nm": 1.59, "birefringence_at_long_wavelengths": 0.005, "birefringence_at_589_nm": 0.005, "abbe_number": 59, "onset_of_direct_absorption_at_1_per_μm_eV": 6.36, "onset_above_band_gap_eV": 0.83, "onset_of_direct_absorption_at_10_per_μm_eV": 6.96, "direct_absorption_at_589_nm_per_μm": 0, "efficiency_of_an_ideal_solar_cell_0.5_μm_thick_by_direct_absorption_percent": 0.0}, "ground_state": {"method": "r²SCAN", "program": "dft", "energy_above_hull_meV_per_atom": 0, "magnetic_order": "none"}, "notes_on_the_results": {"notes": ["Every transition is moved up by 0.97 eV, which makes the least direct gap 5.53 eV, as in HSE06. That is also its band gap.", "The transition across r²SCAN's least direct gap, at Γ, is forbidden or nearly so: its Kane energy 2|p|²/m is under 0.01 eV. The first transition at that point whose mean Kane energy is 1 eV or more lies 1.02 eV higher.", "Direct absorption that is under 1 per μm, but can still matter in a thick piece, begins at the least direct gap of 5.53 eV.", "Some polarisation reaches 1 per μm at 6.17 eV, and at 6.52 eV all of them do, a spread of 0.35 eV. The first polarisation lies at 55° from c and the last along b, 90° apart.", "Up to 13 eV, the mean ε₂, smoothed by 0.1 eV, has a peak of 2.7 at 9.8 eV.", "The onsets share the error of HSE06's gap. In our tests on crystals other than halides to which it gave 4 to 6 eV, HSE06 missed 14 measured band gaps by 0.4 eV on average, nearly always too narrow, and 28 edges of absorption by as much, either way."]}, "run_times": {"this_property": ["HSE06 single point with band energies (72 atoms, 6 k-points, bands at 6 k-points): 95 s on 32 vCPUs (AMD EPYC).", "r²SCAN single point with independent-particle optics (72 atoms, 16 k-points, 8-point k-mesh for the optics, 458 bands, k·p interpolation between the k-points): 71 s on 16 vCPUs (AMD EPYC).", "r²SCAN single point with independent-particle optics (72 atoms, 16 k-points, 1 k-point for the optics, 140 empty bands): 42 s on 16 vCPUs (AMD EPYC).", "Together these used 81 vCPU-minutes."]}}